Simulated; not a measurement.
{"formula": "Sr3OsO6", "space_group": "P-1", "property": "orbital make-up of the electronic states", "method": {"name": "r²SCAN, with Löwdin's projections of the states", "program": "our DFT code", "known_error": "In our tests on 61 crystals, our DFT code and VASP agreed within 0.05 eV on a centre and 1 point on a share nine times in ten, but another choice of orbitals often changes a share by 10 to 60% of itself, and typically moves a centre by 0.1 eV, or by 0.3 for an early metal's d and 0.7 for a metal's p."}, "notes": ["Our DFT code projects the states on free atoms' orbitals, made orthogonal by Löwdin's method, and our own script averages over energy, so counts and shares are approximate.", "A shell's centre is the mean energy of the middle 80% of its filled states, over all its element's atoms, and its marks are the means around their 10% and 90% points. Its count includes its share of the bonds, so a formally empty shell has one too.", "What a shell has below the lowest energy that is counted, as in the 2s bands of N, O and F, is left out, so its count can be short.", "Energies are from the Fermi level, and states are counted down to −12 eV. A shell may have gaps between its marks, so its centre is a mean and needn't be a level. Weight in a distant band can pull a mark far out, and the centre too.", "Densities of states are of both spins, and are converged to about 5%, except beside narrow peaks and in dips. Those at the Fermi level are averaged over about 0.1 eV, so beside a steep edge they take in its tail.", "The rest of the states lies in shells that aren't named, such as most elements' outer s, or in no orbital, as between the atoms. Most metals' empty p shells aren't projected on, so their neighbours' counts and shares take in part of that weight.", "The empty d shell of Sr is projected on for the shares, and not for the counts.", "The d shell of Sr is wide enough to take in part of the neighbours' states, so its weight at the Fermi level can be too high.", "These states are calculated without spin–orbit coupling, which would split Os 5d.", "The remaining notes are on the crystal's structure and ground state.", "Without a U, r²SCAN can turn an insulating oxide or halide with moments into a metal.", "The magnetic orders were compared without spin–orbit coupling, which is strong on Os, and can change which is lowest.", "r²SCAN can give a metal moments that are too large, or that the real one lacks, and can choose the wrong order."], "caution": "The crystal's structure or ground state is in some doubt; see the notes after the results.", "structure": {"cell": {"a": 5.825, "b": 5.846, "c": 5.914, "alpha": 90.05, "beta": 118.63, "gamma": 119.01}, "sites": [["Sr", "1a", 0, 0, 0], ["Sr", "2i", 0.4953, 0.2598, 0.7248], ["Os", "1g", 0, 0.5, 0.5], ["O", "2i", 0.0238, 0.7999, 0.362], ["O", "2i", 0.0687, 0.6798, 0.816], ["O", "2i", 0.4542, 0.6741, 0.6787]], "relaxed_in": "r²SCAN", "starting_structure": "a calculated one from the Open Quantum Materials Database"}, "values": {"filled_shells": {"Os 5d": {"electrons_per_atom": 5.0, "centre_eV": -5.26, "lower_mark_eV": -6.4, "upper_mark_eV": -0.2}, "O 2p": {"electrons_per_atom": 5.1, "centre_eV": -3.26, "lower_mark_eV": -6.0, "upper_mark_eV": -1.7}}, "states_at_the_fermi_level_per_eV_per_atom": null, "mean_states_per_eV_per_atom_in_ranges_from_the_fermi_level": {"−1.5 to 0 eV": 0.13, "−0.3 to 0 eV": 0.64, "0 to 0.3 eV": 0.09, "0 to 1.5 eV": 0.26}, "shares_at_the_fermi_level_percent": {"Os 5d": 46, "O 2p": 45, "Sr 4d": 6, "the rest": 3}, "states_at_the_fermi_level_per_eV_per_atom_of_its_element": null}, "ground_state": {"method": "r²SCAN", "program": "our DFT code", "energy_above_hull_meV_per_atom": 30, "magnetic_order": "antiferromagnetic"}, "notes_on_the_results": {"notes": ["No value is given for the states at the Fermi level, since the states vary too steeply with energy there for an average to describe them.", "Within 1.5 eV of the Fermi level the density of states, per eV and atom and averaged over about 0.1 eV, is highest (0.91) at +1.40 eV. Unaveraged, it is under 0.002, as in a gap or a very light band, from about −1.46 to −0.41 eV.", "The remaining notes are on the crystal's structure and ground state.", "The crystal lies 30 meV per atom above another structure of this formula, one built by analogy with a form of Sr₃TeO₆, in space group P-1 too but with its atoms arranged differently."]}, "run_times": {"this_property": ["Our DFT code, r²SCAN single point with density of states, 2 runs (20 atoms, 144 k-points, 968-point k-mesh for the density of states, spin-polarised): 3.4 to 3.5 min each on 16 vCPUs (AMD EPYC).", "Of these, the runs added for the analysis of the shells (methods run: r²SCAN) used 55 vCPU-minutes.", "Of these, the runs added for the analysis of the Fermi level (methods run: r²SCAN) used 57 vCPU-minutes.", "A calculation may also rest on runs that weren't added for it."]}}